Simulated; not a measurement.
{"material": "amorphous SiO₂/largely crystalline HfO₂ with an oxide layer of 75% Dy and 25% Ba", "family": "dipole layers between amorphous silica and largely crystalline hafnia", "design": {"dopant": "Dy", "codopant": "Ba", "share": 25}, "added_cations_1e14_per_cm2": {"Ba": 1.81, "Dy": 5.44}, "method": "Learned potentials made this structure. NEP89 quenched the two films, and PET-MAD relaxed them, and then, with every mass set to 25 u, melted the middle of the stack at 5000 K, held it at 3200 K for 4.5 ps, cooled it to 1400 K in 9 ps and then to 100 K, and relaxed it. r²SCAN in our DFT code at 500 eV (PAW, Γ point, dipole correction) then relaxed it for up to 12 steps, towards 0.12 eV/Å. Atoms tagged 0 stayed where the potentials put them, and those tagged 2 moved as one body. The undoped stacks' and crystalline oxides' values were calculated beforehand in our DFT code, with the same PAW files. A threshold shift is the vacuum step of a blank, which is the same stack with a layer of HfO₂, less this stack's. The learned potential is poor for open 4f shells, so it melted Y in place of Dy, and only the DFT relaxation tells the two apart. There Dy is trivalent, with its 4f electrons held in the core, so their levels are left out of the gap.", "check_against_measurements": "This method missed its check: for six elements, differences between mean shifts were 0.32 V off, where 0.25 was allowed and predicting no change gives 0.44. That supports a large change's direction, and not its size. The other quantities are unchecked. No measured shift was compared for Ba. Measured with Dy alone, in other stacks: about −0.25 V from a 1 nm cap, of which an unknown share reached the interface (Van Elshocht et al., Journal of Vacuum Science and Technology B 27, 209, 2009).", "limits": "There is no silicon channel, gate metal or fixed charge, and the layer was put at the interface by hand. The potentials have no explicit long-range electrostatics. PET-MAD's energies favour large dipoles more than r²SCAN's do, so it probably exaggerates differences between layers. The slab's free faces can set its gap. The melt's height is fixed by an assumed volume for each oxide, which the added thickness mostly repeats.", "note": "This is one small glass. Its step scatters from glass to glass by 0.6 to 1.2 V, depending on the layer, so only the mean of many is a prediction. A state's shares are as our DFT code divides it among the atoms, and another division would give other shares.", "caution": "Some of these results are doubtful; see the notes after them.", "zero_of_the_shifts": "The blank only adds HfO₂ to HfO₂, which should shift nothing, yet its vacuum step lies 0.26 ± 0.05 V from that of the stack with no layer, for an unknown cause. So the zero of these shifts is unsure by about that much, and those from the blank were mostly more negative than the measured ones.", "threshold_shift_of_all_cells_V": {"mean": -0.667, "standard_error": 0.075, "cells": 128, "mean_from_the_stack_with_no_layer": -0.402}, "r2SCAN": {"vacuum_step_hafnia_less_silica_eV": -1.248, "slab_gap_eV": 3.726, "highest_filled_state_shares": {"O": 0.94, "Si": 0.06, "Hf": 0.0, "Ba": 0.0, "Dy": 0.0}, "lowest_empty_state_shares": {"O": 0.41, "Si": 0.0, "Hf": 0.56, "Ba": 0.0, "Dy": 0.02}, "threshold_shift_V": -0.528, "largest_force_left_eV_per_angstrom": 0.374, "dopants": {"Ba": {"effective_coordination_number": 4.25, "oxygen_bond_angstrom": 2.702, "share_of_its_oxygens_on_Si": 0.92, "share_of_its_oxygens_on_Hf": 0.33}, "Dy": {"effective_coordination_number": 5.74, "oxygen_bond_angstrom": 2.307, "share_of_its_oxygens_on_Si": 0.42, "share_of_its_oxygens_on_Hf": 0.65}}, "Si_O_Si_bridges": 38, "oxygens_on_one_Si": 19, "O_O_bonds": 0}, "structure_from_the_learned_potentials": {"cell_angstrom": [10.5, 10.5, 30.0], "elements": "O O Si O Si Si Si O O O O Si O O O O O O O Si O Si O Si O Si Si O O Si O Si O O O O O Si O O Si O Si Si O O Si O O O O Si Si O O O Si O Si O O O O O O O O Si O Si Si O O O O O Hf O O Hf Hf Hf O O Hf O O O O O Hf O O Hf Hf Hf Hf O O O O O Hf O Hf O O O Hf O O O O O O O Hf Hf Hf Hf Hf O Hf Hf O O O O O O Hf O O Hf O O O Hf O O Hf O O O O Ba O Dy O O Dy O O Dy Dy O O O Dy Ba Dy O O", "tags": "1010111001001001011010101001001001000011101110100000010011100111011000101121211111112112222112121211112112212112222211111121211111112111122111111111111111111111111", "positions_angstrom": [[3.508, 1.276, 10.276], [4.858, 1.587, 7.892], [6.468, 6.508, 10.236], [4.294, 5.002, 6.97], [8.952, 1.185, 11.214], [3.827, 3.032, 13.439], [2.064, 6.691, 14.425], [9.667, 4.363, 6.374], [8.791, 8.791, 8.518], [4.621, 1.754, 12.676], [9.619, 6.216, 8.038], [8.195, 3.984, 6.995], [5.429, 6.248, 11.462], [8.882, 0.385, 5.423], [7.023, 5.058, 6.639], [8.121, 2.607, 11.012], [2.601, 3.229, 6.158], [5.737, 0.029, 10.827], [5.886, 3.608, 9.984], [2.325, 1.642, 6.259], [5.381, 6.509, 14.06], [7.65, 1.052, 6.269], [3.746, 9.799, 12.231], [9.894, 7.629, 8.774], [7.822, 5.513, 10.494], [5.708, 5.776, 7.227], [1.197, 8.036, 6.498], [9.136, 9.361, 14.034], [0.794, 8.129, 8.096], [0.125, 5.529, 6.944], [6.828, 8.095, 10.45], [8.999, 10.402, 8.523], [2.305, 1.253, 7.862], [2.233, 5.256, 15.06], [0.942, 1.291, 5.516], [7.701, 0.554, 7.821], [5.988, 5.991, 8.814], [3.509, 1.893, 8.769], [8.194, 10.239, 11.482], [10.028, 7.11, 10.345], [5.496, 5.351, 12.87], [0.524, 9.231, 5.646], [6.814, 9.454, 11.352], [4.373, 0.629, 11.497], [9.943, 1.576, 12.378], [8.339, 3.732, 8.592], [1.523, 7.715, 17.025], [3.242, 3.494, 8.778], [4.696, 9.592, 7.335], [5.389, 7.23, 6.565], [7.774, 2.646, 6.216], [4.857, 0.524, 6.634], [4.173, 8.086, 7.243], [9.863, 4.808, 12.016], [3.883, 7.493, 8.736], [3.593, 0.827, 5.65], [7.42, 3.64, 9.945], [5.045, 0.985, 17.26], [9.183, 6.09, 11.399], [1.544, 5.079, 7.604], [6.196, 0.616, 5.735], [7.556, 1.15, 13.697], [0.624, 7.087, 13.814], [8.493, 7.015, 12.52], [0.556, 6.672, 5.877], [9.538, 0.727, 9.794], [4.145, 4.436, 12.634], [10.387, 0.167, 6.003], [2.803, 8.039, 6.382], [2.924, 4.26, 7.374], [7.711, 10.082, 14.04], [10.269, 0.291, 7.613], [4.843, 2.758, 21.072], [8.314, 1.083, 21.801], [5.934, 4.548, 22.753], [6.601, 6.635, 17.452], [1.66, 6.294, 23.73], [4.963, 6.317, 21.063], [2.948, 2.776, 18.043], [1.492, 6.312, 19.954], [9.25, 7.268, 14.328], [4.538, 8.457, 13.584], [8.401, 4.512, 17.932], [0.542, 4.616, 20.4], [9.345, 1.046, 23.508], [0.52, 3.418, 17.673], [3.087, 4.73, 19.874], [5.933, 1.047, 22.76], [8.131, 2.795, 23.855], [2.989, 8.046, 23.692], [6.822, 6.3, 22.135], [2.312, 2.638, 13.665], [2.399, 7.844, 15.636], [1.66, 9.791, 23.734], [3.948, 8.065, 21.861], [6.823, 2.797, 22.136], [1.567, 2.98, 19.468], [8.129, 6.29, 23.85], [9.929, 6.379, 19.006], [9.992, 2.498, 19.821], [7.492, 9.783, 20.162], [0.516, 7.976, 20.594], [9.347, 4.546, 23.495], [8.863, 5.461, 15.403], [9.045, 4.509, 19.883], [2.985, 1.044, 23.681], [10.408, 2.788, 22.792], [2.283, 0.901, 15.997], [6.823, 9.798, 22.138], [7.279, 2.751, 20.034], [2.48, 6.274, 21.886], [8.128, 9.792, 23.861], [10.407, 6.293, 22.794], [10.407, 9.792, 22.803], [5.932, 8.047, 22.762], [0.62, 4.541, 24.568], [3.864, 4.536, 21.818], [3.82, 1.046, 21.824], [3.557, 10.199, 16.812], [9.187, 2.917, 16.841], [6.74, 8.683, 17.034], [8.392, 8.403, 18.088], [9.345, 8.046, 23.504], [9.032, 8.188, 19.974], [2.987, 4.548, 23.68], [2.42, 9.761, 21.864], [2.461, 0.997, 19.981], [4.85, 9.833, 21.283], [10.143, 10.102, 19.682], [5.118, 4.586, 17.584], [8.776, 6.452, 17.254], [8.474, 1.3, 17.692], [0.62, 1.046, 24.577], [8.606, 1.051, 19.679], [7.742, 6.302, 20.277], [6.533, 9.175, 12.996], [8.333, 4.407, 21.789], [1.659, 2.793, 23.728], [0.618, 8.04, 24.575], [8.296, 8.116, 21.852], [1.604, 9.627, 19.904], [3.055, 7.97, 19.993], [7.407, 3.116, 15.719], [2.459, 2.85, 21.839], [10.2, 2.668, 15.136], [1.109, 0.308, 13.798], [2.143, 6.548, 17.988], [1.994, 3.191, 15.957], [3.023, 7.237, 13.187], [7.771, 7.668, 15.64], [6.317, 5.027, 15.755], [1.863, 9.162, 17.818], [6.944, 10.033, 15.488], [4.99, 2.797, 18.672], [4.565, 6.482, 18.621], [4.56, 3.219, 14.904], [4.334, 9.701, 15.026], [6.773, 4.488, 13.308], [8.853, 3.304, 13.476], [2.765, 6.244, 10.45], [5.978, 1.579, 15.265], [4.808, 8.572, 17.615], [10.496, 7.459, 16.542]]}, "structure_after_r2SCAN": {"cell_angstrom": [10.5, 10.5, 30.0], "elements": "O O Si O Si Si Si O O O O Si O O O O O O O Si O Si O Si O Si Si O O Si O Si O O O O O Si O O Si O Si Si O O Si O O O O Si Si O O O Si O Si O O O O O O O O Si O Si Si O O O O O Hf O O Hf Hf Hf O O Hf O O O O O Hf O O Hf Hf Hf Hf O O O O O Hf O Hf O O O Hf O O O O O O O Hf Hf Hf Hf Hf O Hf Hf O O O O O O Hf O O Hf O O O Hf O O Hf O O O O Ba O Dy O O Dy O O Dy Dy O O O Dy Ba Dy O O", "tags": "1010111001001001011010101001001001000011101110100000010011100111011000101121211111112112222112121211112112212112222211111121211111112111122111111111111111111111111", "positions_angstrom": [[3.429, 1.246, 10.25], [4.858, 1.587, 7.892], [6.437, 6.55, 10.212], [4.294, 5.002, 6.97], [8.889, 1.246, 11.172], [3.809, 2.971, 13.377], [1.867, 6.772, 14.349], [9.667, 4.363, 6.374], [8.791, 8.791, 8.518], [4.551, 1.714, 12.598], [9.619, 6.216, 8.038], [8.195, 3.984, 6.995], [5.341, 6.314, 11.395], [8.882, 0.385, 5.423], [7.023, 5.058, 6.639], [8.053, 2.641, 10.966], [2.601, 3.229, 6.158], [5.651, 0.017, 10.726], [5.843, 3.659, 9.959], [2.325, 1.642, 6.259], [5.18, 6.386, 13.922], [7.65, 1.052, 6.269], [3.686, 9.779, 12.209], [9.894, 7.629, 8.774], [7.779, 5.529, 10.456], [5.708, 5.776, 7.227], [1.197, 8.036, 6.498], [9.011, 9.438, 13.954], [0.794, 8.129, 8.096], [0.125, 5.529, 6.944], [6.795, 8.132, 10.381], [8.999, 10.402, 8.523], [2.305, 1.253, 7.862], [2.15, 5.37, 15.026], [0.942, 1.291, 5.516], [7.701, 0.554, 7.821], [5.988, 5.991, 8.814], [3.509, 1.893, 8.769], [8.104, 10.311, 11.421], [10.021, 7.107, 10.336], [5.408, 5.281, 12.701], [0.524, 9.231, 5.646], [6.752, 9.489, 11.276], [4.312, 0.593, 11.454], [9.847, 1.628, 12.364], [8.339, 3.732, 8.592], [1.015, 7.906, 16.852], [3.242, 3.494, 8.778], [4.696, 9.592, 7.335], [5.389, 7.23, 6.565], [7.774, 2.646, 6.216], [4.857, 0.524, 6.634], [4.173, 8.086, 7.243], [9.782, 4.814, 11.994], [3.883, 7.493, 8.736], [3.593, 0.827, 5.65], [7.375, 3.708, 9.925], [4.662, 0.835, 17.194], [9.133, 6.101, 11.374], [1.544, 5.079, 7.604], [6.196, 0.616, 5.735], [7.421, 1.229, 13.68], [0.429, 7.047, 13.681], [8.384, 7.075, 12.4], [0.556, 6.672, 5.877], [9.534, 0.74, 9.789], [4.07, 4.361, 12.495], [10.387, 0.167, 6.003], [2.803, 8.039, 6.382], [2.924, 4.26, 7.374], [7.58, 10.152, 13.964], [10.269, 0.291, 7.613], [4.179, 2.907, 20.828], [7.701, 1.259, 21.511], [5.268, 4.698, 22.496], [6.046, 6.641, 17.139], [0.993, 6.444, 23.473], [4.308, 6.453, 20.801], [2.494, 2.771, 17.859], [0.842, 6.49, 19.736], [9.063, 7.361, 14.239], [4.515, 8.335, 13.435], [7.88, 4.682, 17.698], [-0.107, 4.755, 20.216], [8.678, 1.196, 23.25], [0.251, 3.87, 17.457], [2.434, 4.883, 19.617], [5.266, 1.198, 22.503], [7.464, 2.946, 23.597], [2.322, 8.196, 23.434], [6.156, 6.45, 21.878], [2.267, 2.673, 13.584], [1.993, 8.02, 15.531], [0.993, 9.942, 23.476], [3.279, 8.222, 21.612], [6.156, 2.947, 21.878], [1.084, 3.193, 19.191], [7.462, 6.44, 23.593], [9.324, 6.567, 18.813], [9.31, 2.705, 19.129], [6.839, 9.963, 19.905], [-0.158, 8.178, 20.361], [8.68, 4.696, 23.238], [8.762, 5.593, 15.292], [8.44, 4.763, 19.651], [2.318, 1.194, 23.424], [9.741, 2.938, 22.534], [2.152, 0.855, 15.68], [6.156, 9.948, 21.881], [6.589, 2.822, 19.809], [1.829, 6.41, 21.646], [7.461, 9.942, 23.603], [9.74, 6.444, 22.537], [9.74, 9.942, 22.546], [5.265, 8.198, 22.504], [-0.047, 4.691, 24.31], [3.209, 4.684, 21.586], [3.144, 1.191, 21.578], [3.199, 10.077, 16.633], [8.927, 3.091, 16.845], [6.08, 8.62, 16.684], [7.713, 8.516, 17.825], [8.678, 8.196, 23.246], [8.372, 8.405, 19.705], [2.32, 4.698, 23.422], [1.768, 9.917, 21.629], [1.783, 1.16, 19.792], [4.193, 9.987, 21.027], [9.477, 10.301, 19.371], [4.717, 4.504, 17.461], [8.288, 6.596, 16.994], [7.605, 1.58, 17.387], [-0.048, 1.196, 24.32], [7.91, 1.208, 19.37], [7.078, 6.444, 20.018], [6.459, 9.218, 12.909], [7.668, 4.542, 21.523], [0.992, 2.943, 23.471], [-0.048, 8.19, 24.318], [7.628, 8.269, 21.584], [0.953, 9.795, 19.672], [2.354, 8.126, 19.8], [7.402, 3.351, 15.47], [1.81, 3.019, 21.6], [10.029, 2.706, 15.184], [1.048, 0.236, 13.516], [1.555, 6.708, 17.803], [1.7, 3.242, 15.764], [2.855, 7.306, 13.141], [7.321, 7.636, 15.336], [5.926, 4.974, 15.632], [1.345, 9.349, 17.627], [6.85, 10.072, 15.413], [4.539, 2.707, 18.521], [4.015, 6.431, 18.423], [4.601, 3.176, 14.808], [4.406, 9.216, 15.14], [6.729, 4.506, 13.085], [8.699, 3.334, 13.473], [2.702, 6.183, 10.415], [6.125, 1.63, 15.571], [4.275, 8.503, 17.647], [9.997, 7.736, 16.34]]}, "notes_on_the_results": {"known_limit": "Where our DFT code holds a lanthanide's 4f shell in the core, it uses pslibrary's PAW files with an added f projector. That projector was set by agreement with VASP, so a repeat in VASP isn't wholly independent. "}, "run_times": ["melt and quench of 2 cells with the learned potential PET-MAD, 64 runs (163 atoms): 2,041 to 4,757 s each on 4 vCPUs (AMD EPYC, Intel Xeon).", "r²SCAN relaxation in our DFT code, 128 runs (163 atoms): 119 to 1,450 s each on 16 vCPUs (AMD EPYC, Intel Xeon).", "HSE06 single point in our DFT code, 4 runs (163 atoms): 458 to 1,595 s each on 16 vCPUs (AMD EPYC, Intel Xeon)."]}